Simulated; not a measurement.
{"formula": "Cs2TeI6", "space_group": "Fm-3m", "property": "relaxed structure and ground state", "method": {"name": "r²SCAN+D3", "program": "dft", "in_general": "The crystal is relaxed with density functional theory in a plane-wave PAW code, using r²SCAN+D3, with spin. That is r²SCAN, a meta-GGA functional, with the D3(BJ) correction for dispersion forces. DFT starts from a learned potential's guess (PET-MAD or PET-OMat) where that lies near the starting structure, and from the starting structure too where the guess goes far. A few collinear magnetic orders are tried wherever a moment survives, and the relaxation keeps the starting symmetry unless such an order lowers it. All this is at 0 K, for perfectly ordered crystals, without zero-point energy, spin–orbit coupling or a Hubbard U. D3 adds an attraction between pairs of atoms, whose strength goes by their elements and their numbers of neighbours. It is used with Becke–Johnson damping and without its three-body term. D4 has one, but its pair terms differ too, since they depend on charges and have other fitted numbers. In the binding between layers, chains or molecules, that difference outweighed the triples in about half of 38 crystals that we compared. For some elements the pairs' strength can change abruptly with the number of neighbours, which put steps of up to 75 meV per atom in the energies of their measured crystals as we scaled the cells. Such steps turned up with Cr, Mn, Fe, Co, Ni, Ge, Mo, Tc, Ru, Pd, In, Sn, W, Re, Tl and Pb, though seldom with some of them.", "caveats": ["Spin–orbit coupling, which is left out, may narrow this gap. In our tests on 207 iodides, pooled over methods from PBE and r²SCAN to hybrids and G₀W₀, it took 0.2 eV off the gap in the median, and up to 0.5."]}, "structure": {"cell": {"a": 11.749}, "sites": [["Cs", "8c", 0.25, 0.25, 0.25], ["Te", "4a", 0, 0, 0], ["I", "24e", 0.2509, 0, 0]], "relaxed_in": "r²SCAN+D3", "starting_structure": "a calculated one from the Materials Project", "before_relaxation": {"space_group": "Fm-3m", "cell": {"a": 11.865}, "sites": [["Cs", "8c", 0.25, 0.25, 0.25], ["Te", "4a", 0, 0, 0], ["I", "24e", 0.2493, 0, 0]]}}, "values": {"volume_Å3_per_atom": 45.05, "density_g_per_cm3": 4.73, "formation_energy_eV_per_atom": -0.953, "band_gap_eV": 1.52, "least_direct_gap_eV": 1.84, "magnetic_order": "none"}, "measured": ["Measured at an unlisted temperature: a = 11.700 Å (Manojlovic, Bulletin of the Institute of Nuclear Sciences Boris Kidrich 6, 149, 1956; COD 1534979). The relaxed volume is 1.3% larger. Only the cell is compared, since that entry's coordinates are uncertain."], "notes_on_the_results": {"notes": ["Relaxed Cs₂TeI₆: space group Fm-3m, 9 atoms in the primitive cell, 45.05 Å³ per atom, 4.73 g/cm³", "Neighbours: Cs has 12 I at 4.15 Å [CsI₁₂ cuboctahedron]. Te has 6 I at 2.95 Å [TeI₆ octahedron]. I has 1 Te at 2.95 Å and 4 Cs at 4.15 Å.", "Formation energy: −0.953 eV per atom, from bcc Cs (space group Im-3m), trigonal Te (space group P3_121) and solid I₂ (space group Cmce).", "Magnetism: no moments survive from a start with parallel spins.", "Band gap (r²SCAN+D3): 1.52 eV, indirect, from W to L. The least direct gap is 1.84 eV, at L. Spin–orbit coupling, which is left out, may narrow this gap. In our tests on 207 iodides, pooled over methods from PBE and r²SCAN to hybrids and G₀W₀, it took 0.2 eV off the gap in the median, and up to 0.5."]}, "run_times": {"this_calculation": ["r²SCAN+D3 single point (9 atoms, 3×3×3 k-mesh, spin-polarised): 8 s on 4 vCPUs (Intel Xeon).", "r²SCAN+D3 relaxation, 2 runs (9 atoms): 26 s (3×3×3 k-mesh, 5 steps) and 26 s (5×5×5 k-mesh, 2 steps) on 4 vCPUs (Intel Xeon).", "r²SCAN+D3 single point with band energies, 3 runs (9 atoms, 3×3×3 k-mesh): from 9 s (bands at 15 k-points) to 26 s (bands at 22 k-points) on 4 vCPUs (Intel Xeon), summing to 46 s.", "s-dftd3, D3 dispersion energies at several volumes (9 atoms): 1 s on 4 vCPUs (Intel Xeon).", "Together these used 7.1 vCPU-minutes."]}}